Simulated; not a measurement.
{"formula": "C6H5N5", "space_group": "Cc", "property": "effective masses", "method": {"name": "r²SCAN+rVV10 without spin–orbit coupling or phonons, as the bare bands' conductivity masses, averaged over each edge's carriers at 300 K", "program": "The DFT code and BoltzTraP2 26.3.1"}, "notes": ["A carrier's mass is the harmonic mean over directions.", "The distance to the next band is the least at one k-point, among the states within 0.1 eV of the edge.", "Coordinates of k are in the reciprocal axes of the conventional cell.", "The remaining notes are on the crystal's structure and ground state.", "In a crystal of molecules, the gap in r²SCAN+rVV10 was typically 35 to 45% narrower than by G₀W₀ in our tests."], "caution": "The crystal's structure or ground state is in some doubt; see the notes after the results.", "values": {"electron_mass_mₑ": 5.2, "electron_masses_by_direction_mₑ": {"at 5° from the normal to the bc plane": 3.7, "along b": 4.1, "at 5° from c": 16}, "electron_density_of_states_mass_mₑ": 8.5, "effective_density_of_conduction_states_at_300_K_per_cm3": 6.2e+20, "conduction_bottom_at": "zone-boundary point k = (0, 1, 0)", "distance_to_the_next_conduction_band_eV": 0.0, "hole_mass_mₑ": 6.7, "hole_masses_by_direction_mₑ": {"at 5° from c": 2.8, "along b": 17, "at 5° from the normal to the bc plane": 33}, "hole_density_of_states_mass_mₑ": 12, "effective_density_of_valence_states_at_300_K_per_cm3": 1.1e+21, "valence_top_at": "near k = (0.44, 0, 0.08)", "distance_to_the_next_valence_band_eV": 0.0}, "structure": {"cell": {"a": 6.828, "b": 7.422, "c": 11.841, "beta": 94.32}, "sites": [["C", "4a", 0, 0.0039, 0], ["C", "4a", 0.0497, 0.3672, 0.035], ["C", "4a", 0.106, 0.0633, 0.0988], ["C", "4a", 0.1316, 0.249, 0.1148], ["C", "4a", 0.1852, 0.0692, 0.6796], ["C", "4a", 0.4223, 0.3722, 0.423], ["H", "4a", 0.0627, 0.5122, 0.0447], ["H", "4a", 0.2128, 0.3025, 0.1891], ["H", "4a", 0.3398, 0.4133, 0.3456], ["H", "4a", 0.3897, 0.1068, 0.3776], ["H", "4a", 0.4782, 0.3622, 0.9822], ["N", "4a", 0.1575, 0.2472, 0.6655], ["N", "4a", 0.2553, 0.3232, 0.754], ["N", "4a", 0.297, 0.036, 0.7754], ["N", "4a", 0.3396, 0.1968, 0.8202], ["N", "4a", 0.4478, 0.1953, 0.4417]], "relaxed_in": "r²SCAN+rVV10", "starting_structure": "a measured one from the Crystallography Open Database"}, "ground_state": {"method": "r²SCAN+rVV10", "program": "dft", "energy_above_hull_meV_per_atom": 271, "magnetic_order": "none"}, "notes_on_the_results": {"notes": ["The remaining notes are on the crystal's structure and ground state.", "Another structure of this formula, a measured one (COD 2233071) in space group P-1, made of separate C₆H₅N₅ molecules whose atoms are bonded differently, lies 10 meV per atom below the crystal."], "on_the_method": {"known_error": "We have no test on crystals of molecules or on bands as narrow as its electrons' and holes', whose masses depend strongly on the functional, and whose real carriers often hop as small polarons."}}, "run_times": {"this_property": ["r²SCAN+rVV10 single point with band energies, 6 runs (32 atoms, 30 k-points): from 7 s (bands at 8 k-points) to 40 s (bands at 320 k-points) on 16 vCPUs (AMD EPYC), summing to 2.3 min.", "r²SCAN+rVV10 single point with band energies (32 atoms, 30 k-points, bands at 1 k-point): 21 s on 4 vCPUs (Intel Xeon).", "BoltzTraP2, band interpolation and Boltzmann transport (32 atoms, 6 bands, 591 irreducible k-points): 24 s on 4 vCPUs (AMD EPYC).", "Together these used 40 vCPU-minutes."]}}